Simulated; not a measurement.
{"formula": "Dy2ZrS5", "space_group": "Pnma", "property": "Bader charges", "method": {"name": "r²SCAN, with Bader's analysis of the density", "program": "our DFT code", "known_error": "In our tests on ten compounds of lanthanides with 4f in the core, our DFT code's charge on the lanthanide was 0.03 to 0.08 e higher than VASP's, and no other element's differed by more."}, "notes": ["Sites are numbered by element in the order of the structure's list, and are given only where an element's atoms differ by 0.05 e or more.", "A Bader charge is not an oxidation state: in a salt it's usually smaller, and in an alloy it also counts how the atoms share the space.", "Our own script averages the atoms' charges, and gives any maximum of the density on a bond between two like atoms of a non-metal or metalloid to those atoms.", "The remaining notes are on the crystal's structure and ground state.", "Dy is calculated as trivalent, with its 4f electrons held in the core, so their moment and levels are left out. Its PAW file is pslibrary's, regenerated with an added f projector that was set by agreement with VASP.", "The gap in r²SCAN is typically 20 to 30% too narrow, by our tests."], "structure": {"cell": {"a": 11.579, "b": 7.734, "c": 7.252}, "sites": [["Dy", "8d", 0.1791, 0.0026, 0.0203], ["Zr", "4c", 0.494, 0.25, 0.0777], ["S", "4c", 0.2083, 0.25, 0.3081], ["S", "4c", 0.3182, 0.25, 0.8303], ["S", "4c", 0.4971, 0.25, 0.4496], ["S", "8d", 0.0952, 0.0368, 0.66]], "relaxed_in": "r²SCAN", "starting_structure": "a calculated one from the Materials Project"}, "values": {"mean_charges_e": {"Dy": 1.97, "Zr": 2.19, "S": -1.22}, "charges_of_unlike_sites_e": {"S1": -1.27, "S2": -1.27, "S3": -1.25, "S4": -1.17}, "mean_basin_volumes_Å3": {"Dy": 15.3, "Zr": 12.3, "S": 23.9}}, "ground_state": {"method": "r²SCAN", "program": "our DFT code", "energy_above_hull_meV_per_atom": 0, "magnetic_order_without_4f_moments": "none"}, "run_times": {"this_property": ["Our DFT code, r²SCAN single point with Bader charges (32 atoms, 72 k-points): 18 s on 16 vCPUs (AMD EPYC)."]}}